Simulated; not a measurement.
{"formula": "Pt2Ga", "space_group": "Pmma", "property": "relaxed structure and formation energy", "method": {"name": "r²SCAN", "program": "our DFT code", "known_error": "On alloys and other crystals with few anions or none in our tests, it missed measured formation enthalpies by 0.05 eV per atom and volumes by 1.5% on average. Its competing phases and elements may have used one too. Put on one zero, their energies agreed within 0.13 meV per atom in nine of ten, but about one magnetic run in fifty ended in another state."}, "notes": ["The values with spin–orbit coupling rest on a further run, with no atom moved. All the others leave it out. In our tests on six compounds, our DFT code and VASP differed by 0.01 eV per atom on average in the coupling's effect on the formation energy.", "The hull is built from a list of measured and predicted phases of these elements, in the same method. Most of those were relaxed by a learned potential and then loosely by DFT, which in a few left the potential's cell as it was.", "In our tests the cohesive energies of 22 transition metals missed by 0.4 eV per atom on average, and a compound carries its elements' errors in proportion.", "The states at the Fermi level are averaged over about 0.1 eV.", "A label such as Pt1 counts that element's sites, in the structure's order.", "The formation energy is relative to fcc Pt and α-Ga."], "structure": {"cell": {"a": 16.548, "b": 3.922, "c": 5.519}, "sites": [["Pt", "2a", 0, 0, 0], ["Pt", "2f", 0.25, 0.5, 0.2354], ["Pt", "4i", 0.155, 0, 0.4483], ["Pt", "4i", 0.1682, 0, 0.9417], ["Pt", "4j", 0.0687, 0.5, 0.7049], ["Ga", "2c", 0, 0, 0.5], ["Ga", "2f", 0.25, 0.5, 0.7065], ["Ga", "4j", 0.0933, 0.5, 0.1829]], "relaxed_in": "r²SCAN", "before_relaxation": {"source": "a measured one from the Crystallography Open Database", "space_group": "Pmma", "cell": {"a": 16.44, "b": 3.922, "c": 5.488}, "sites": [["Pt", "2a", 0, 0, 0], ["Pt", "2f", 0.25, 0.5, 0.219], ["Pt", "4i", 0.162, 0, 0.468], ["Pt", "4i", 0.166, 0, 0.958], ["Pt", "4j", 0.076, 0.5, 0.716], ["Ga", "2c", 0, 0, 0.5], ["Ga", "2f", 0.25, 0.5, 0.716], ["Ga", "4j", 0.087, 0.5, 0.228]]}}, "values": {"formation_energy_eV_per_atom": -0.573, "energy_above_hull_meV_per_atom": 0, "cohesive_energy_eV_per_atom": 5.31, "band_gap_eV": 0.0, "states_at_fermi_level_per_eV_per_atom": 0.15, "unenhanced_sommerfeld_coefficient_mJ_per_K2_per_mol_of_atoms": 0.34, "density_g_per_cm3": 17.06, "volume_Å3_per_atom": 14.92, "magnetic_order": "none", "formation_energy_with_spin_orbit_eV_per_atom": -0.536, "band_gap_with_spin_orbit_eV": 0.0, "states_at_fermi_level_with_spin_orbit_per_eV_per_atom": 0.19, "dimensions_of_bonding": 3, "is_polar": false, "nearest_neighbours_Å": {"Pt–Ga": 2.53}, "neighbours": {"Pt1 and Pt5": "6 Ga at 2.53 to 3.00 Å and 6 Pt at 2.79 to 2.87 Å", "Pt2 and Pt4": "4 Ga at 2.60 to 2.92 Å and 8 Pt at 2.71 to 2.88 Å [cuboctahedron]", "Pt3": "5 Ga (1 at 2.58, 2 at 2.65 and 2 at 2.89 Å) and 7 Pt at 2.73 to 3.14 Å", "Ga1": "8 Pt (4 at 2.53, 2 at 2.58 and 2 at 2.76 Å) and 4 Ga at 3.05 Å [distorted cuboctahedron]", "Ga2": "12 Pt at 2.60 to 3.00 Å [cuboctahedron]", "Ga3": "10 Pt at 2.61 to 2.91 Å and 2 Ga at 3.05 Å [cuboctahedron]"}, "lowest_mixture_of_other_formulas": [{"formula": "Pt3Ga2", "space_group": "P6_3/mmc", "share_of_atoms": 0.556, "formation_energy_eV_per_atom": -0.632, "structure_is_by_analogy": true}, {"formula": "Pt3Ga", "space_group": "P4/mbm", "share_of_atoms": 0.444, "formation_energy_eV_per_atom": -0.48, "structure_is_from": "the Materials Project"}], "energy_above_that_mixture_meV_per_atom": -9}, "measured": ["Measured at an unlisted temperature: a = 16.440 Å, b = 3.922 Å and c = 5.488 Å (Metall (Berlin) 28, 1160, 1974; COD 1523391). The relaxed volume is 1.2% larger. In the measured cell, the relaxed fractional coordinates put every atom within 0.27 Å of its measured place. One Ga atom's 4 nearest Ga in the measured crystal lie at a mean of 2.85 Å, and in the relaxed one the same atoms lie at a mean of 3.05 Å. Either the calculation or the measurement may be at fault, since published coordinates are often much less sure than the cell.", "Measured: volume 14.74 Å³/atom (diffraction).", "Measured: volume 14.67 Å³/atom (diffraction)."], "notes_on_the_results": {"notes": ["DFT reaches this structure both by itself and after a learned potential has taken the relaxation's first steps. No distortion of lower symmetry was looked for, except any that an order of spins or orbitals brings, so the crystal may be unstable against one.", "Another structure of this formula, one built by analogy with a form of Pt₂Al, in space group Pnma, lies 3 meV per atom below the crystal, which counts as a tie, and has nearly the same volume.", "The relaxed crystal is itself among the listed phases, one from the Materials Project, and the Materials Project or the COD lists a sample in its space group.", "No lower state came from starting with parallel spins."]}, "run_times": {"relaxation_and_ground_state": ["The learned potential PET-MAD, first guess at the structure, which DFT may not use (24 atoms): 10 s on 4 vCPUs (Intel Xeon).", "Our DFT code, r²SCAN single point, 4 runs (24 atoms): from 16 s (24 k-points, spin-polarised) to 68 s (112 k-points, spin-polarised, light settings) on 4 vCPUs, summing to 3.1 min.", "Our DFT code, r²SCAN single point, 2 runs (24 atoms, 112 k-points, light settings): 9 s and 19 s (spin-polarised) on 16 vCPUs.", "Our DFT code, r²SCAN relaxation, 2 runs (24 atoms, 5 steps): 30 s (48 k-points) and 49 s (120 k-points) on 4 vCPUs (Intel Xeon 6975P-C).", "Our DFT code, r²SCAN single point with band energies (24 atoms, 120 k-points, bands at 138 k-points): 2.3 min on 4 vCPUs (Intel Xeon Platinum 8488C).", "Our DFT code, r²SCAN single point with density of states (24 atoms, 72 k-points, 576-point k-mesh for the density of states): 2.1 min on 4 vCPUs (Intel Xeon Platinum 8259CL).", "Our DFT code, r²SCAN+SOC single point with density of states (24 atoms, 72 k-points, 576-point k-mesh for the density of states): 6 s on one H100 GPU.", "Together these used 43 vCPU-minutes and 6 s of an H100."]}}